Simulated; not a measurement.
{"formula": "CaIr2ZnSi", "space_group": "P4/nmm", "property": "surface energy and work function", "of": {"face": "(1 1 2)", "termination": "Si, with Ir at 0.14 Å beneath it as cut"}, "method": {"name": "r²SCAN on a slab", "program": "dft", "known_error": "In our r²SCAN tests, work functions were 0.2 eV too low on average and up to 0.7 (37 faces of 16 crystals), and five elements' mean surface energies within 21% of measurement; compounds' are untested."}, "notes": ["The surface stress is rough: in our test on one face of a metal, it went from 0.8 to 1.9 N/m with the mesh and the thickness.", "The cut breaks 11.8 Ca–Ir (3.06 to 3.29 Å), 5.9 Ca–Si (3.19 Å), 5.9 Ca–Zn (3.24 Å), 5.9 Ir–Si (2.40 Å), 5.9 Ir–Zn (2.55 Å), 3.0 Ir–Ir (2.90 Å) and 3.0 Zn–Zn (2.90 Å) bonds per nm², for the two new faces together.", "The slab is bare and stoichiometric. A learned potential (PET-OMat) chose its cut and starting positions, from which r²SCAN relaxed it. A reconstruction may have been missed, and no other thickness was tried.", "The values leave out spin–orbit coupling."], "values": {"surface_energy_J_per_m2": 1.52, "work_function_eV": 4.29, "tensile_surface_stress_averaged_over_directions_N_per_m": 1.4, "outer_atoms_move_out_from_slab_middle_A": {"Si": -0.23}}, "structure": {"origin_choice": 2, "cell": {"a": 4.101, "c": 10.149}, "sites": [["Ca", "2c", 0.25, 0.25, 0.2533], ["Ir", "2a", 0.75, 0.25, 0], ["Ir", "2c", 0.25, 0.25, 0.6498], ["Zn", "2b", 0.75, 0.25, 0.5], ["Si", "2c", 0.25, 0.25, 0.878]], "relaxed_in": "r²SCAN", "starting_structure": "a guess, made by putting other elements into another crystal's structure, and relaxing or resizing it with learned potentials", "slab": {"atoms": 50, "thickness_A": 12.6, "surface_cell": {"a": 5.8, "b": 11.69, "gamma": 90.0}}}, "ground_state": {"method": "r²SCAN", "program": "dft", "energy_above_hull_meV_per_atom": 0, "magnetic_order": "none"}, "run_times": {"this_property": ["The learned potential PET-OMat, first guess at the structure, which DFT may not use (10 atoms): 7 s on 4 vCPUs (Intel Xeon).", "The learned potential PET-OMat, screening and relaxations of candidate slabs, 3 runs (at most 112 atoms): from 27 s (1 face) to 4.1 min (13 faces) on 16 vCPUs, summing to 5.0 min.", "r²SCAN relaxation in a fixed cell, 4 runs (cell with vacuum): from 14 s (20 atoms, 81 k-points, 4 steps) to 93 s (50 atoms, 28 k-points, 5 steps) on 16 vCPUs, summing to 2.5 min.", "r²SCAN single point, 7 runs: from 15 s (10 atoms, 1,372 k-points) to 85 s (50 atoms, 50 k-points, cell with vacuum) on 16 vCPUs (Intel Xeon), summing to 5.1 min.", "Together these used 3.4 vCPU-hours.", "These runs were for 4 cuts of its faces together."]}}